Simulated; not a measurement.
{"formula": "Ag2HgGeS4", "space_group": "I-42m", "property": "surface energy and band edges", "of": {"face": "(1 1 2)", "terminations": ["S, with Ag2HgGe at 2.23 Å beneath it as cut", "3 S, with Ag2HgGe at 0.74 Å beneath it as cut"]}, "method": {"name": "r²SCAN on a slab, with HSE06 for the band edges that are marked so", "program": "dft", "known_error": "In our tests on ten faces, ionisation energies were on average 0.4 eV off in HSE06 and 0.8 in r²SCAN, and up to 1.1 and 1.7 too low (MgO), and seven faces' affinities 0.3 and 0.4 eV off on average, and up to 0.9 and 1.2; the surface energy is untested."}, "notes": ["The band edges are the crystal's own, and leave out the face's states in the gap, which either side may hold.", "The cut breaks 7.1 Ag–S (2.54 Å) and 3.6 Hg–S (2.59 Å) bonds per nm², for the two new faces together.", "The slab's two sides differ, so its energy and stress are their means, and any pair of numbers is in the order of the terminations.", "The slab is bare and stoichiometric. A learned potential (PET-OMat) chose its cut and starting positions, from which r²SCAN relaxed it, with its middle held. A reconstruction may have been missed.", "The values leave out spin–orbit coupling.", "The remaining notes are on the crystal's structure and ground state.", "r²SCAN puts Cu's and Ag's filled d levels too high, so such a compound's gap is typically 0.6 to 1.1 eV too narrow, and can close."], "values": {"mean_surface_energy_J_per_m2": 0.4, "ionisation_energy_eV": [6.76, 6.02], "electron_affinity_eV": [6.21, 5.47], "ionisation_energy_hse06_eV": [7.27, 6.51], "electron_affinity_hse06_eV": [6.04, 5.28], "filled_surface_states_above_valence_top_eV": 0.19, "mean_tensile_surface_stress_averaged_over_directions_N_per_m": 0.1, "outer_atoms_move_out_from_slab_middle_A": [{"S": 0.17}, {"S": 0.18}]}, "structure": {"cell": {"a": 5.627, "c": 11.701}, "sites": [["Ag", "4d", 0, 0.5, 0.25], ["Hg", "2a", 0, 0, 0], ["Ge", "2b", 0, 0, 0.5], ["S", "8i", 0.2232, 0.2232, 0.3837]], "relaxed_in": "r²SCAN", "starting_structure": "a calculated one from the Alexandria database", "slab": {"atoms": 48, "thickness_A": 19.7, "surface_cell": {"a": 7.08, "b": 7.96, "gamma": 90.0}}}, "ground_state": {"method": "r²SCAN", "program": "dft", "energy_above_hull_meV_per_atom": 11, "magnetic_order": "none"}, "notes_on_the_results": {"notes": ["The remaining notes are on the crystal's structure and ground state.", "The crystal lies 11 meV per atom above another structure of this formula, one from the Materials Project in space group Pc."]}, "run_times": {"this_property": ["The learned potential PET-OMat, first guess at the structure, which DFT may not use (8 atoms): 11 s on 4 vCPUs (AMD EPYC).", "The learned potential PET-OMat, screening and relaxations of candidate slabs, 3 runs (at most 128 atoms): from 48 s (1 face) to 4.7 min (13 faces) on 16 vCPUs (Intel Xeon), summing to 6.9 min.", "r²SCAN relaxation in a fixed cell, 8 runs (cell with vacuum): from 18 s (24 atoms, 16 k-points, 4 steps) to 2.8 min (64 atoms, 12 k-points, 7 steps) on 16 vCPUs (AMD EPYC), summing to 10 min.", "r²SCAN single point, 9 runs: from 18 s (8 atoms, 150 k-points) to 2.5 min (8 atoms, 1,120 k-points) on 4 vCPUs (AMD EPYC), summing to 7.7 min.", "r²SCAN single point, 17 runs: from 19 s (48 atoms, 6 k-points, cell with vacuum) to 4.2 min (96 atoms, 28 k-points, cell with vacuum) on 16 vCPUs (AMD EPYC), summing to 22 min.", "r²SCAN single point with band energies, 4 runs (cell with vacuum): from 34 s (32 atoms, 25 k-points, bands at 28 k-points) to 2.1 min (64 atoms, 15 k-points, bands at 18 k-points) on 16 vCPUs (AMD EPYC), summing to 6.2 min.", "r²SCAN single point with band energies, 2 runs (8 atoms, bands at 1 k-point): 8 s (75 k-points) and 10 s (5×5×5 k-mesh) on 4 vCPUs (AMD EPYC).", "HSE06 single point with band energies (8 atoms, 75 k-points, bands at 3 k-points): 23 s on 16 vCPUs (AMD EPYC).", "HSE06 single point, 4 runs (cell with vacuum): from 45 s (24 atoms, 9 k-points) to 3.1 min (48 atoms, 6 k-points) on 16 vCPUs (AMD EPYC), summing to 8.5 min.", "Together these used 15 vCPU-hours.", "These runs were for 5 cuts of its faces together."]}}